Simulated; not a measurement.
{"formula": "Fe4Ni7Zn", "space_group": "P-1", "property": "magnetocrystalline anisotropy and orbital moments", "method": {"name": "r²SCAN with spin–orbit coupling, in the projected form, by second variation, summed by tetrahedra, without the spins' canting", "program": "dft", "known_error": "On 20 ferromagnetic metals in our tests, given their measured structures and orders, it had the measured easy direction for 16 and the anisotropy constant within a factor of two for 10, but another order can reverse its sign. r²SCAN has no unique form for spins that can tilt. On 60 random magnets with small cells, in the DFT code but with smearing, older PAW data and coarser k-meshes, the spin–orbit part in its multicollinear form, which we trust less, differed from the projected form's by a median of 21%, and had the other sign for 6."}, "notes": ["The anisotropy field is 2K/M, the magnetic hardness is √(K/μ₀M²), and the bound on the energy product is for a coercivity as large as that field.", "The anisotropy is for 0 K, and includes the dipolar energy. We haven't tested the orbital moments against measurements.", "An element's sites are numbered as they come in the structure.", "The remaining notes are on the crystal's structure and ground state.", "r²SCAN puts the magnetic metals Cr, Fe and Co too low in energy beside many of their compounds, so one that has been made can seem unstable, most of all where that element is among its competing phases.", "r²SCAN can give a metal moments that are too large, or that the real one lacks, and can choose the wrong order."], "structure": {"cell": {"a": 4.372, "b": 4.991, "c": 6.607, "alpha": 78.35, "beta": 72.16, "gamma": 89.69}, "sites": [["Fe", "2i", 0.1773, 0.9263, 0.3283], ["Fe", "2i", 0.328, 0.3358, 0.6648], ["Ni", "1a", 0, 0, 0], ["Ni", "2i", 0.1693, 0.4175, 0.3392], ["Ni", "2i", 0.3315, 0.8362, 0.6622], ["Ni", "2i", 0.4993, 0.2473, 0.9968], ["Zn", "1c", 0, 0.5, 0]], "relaxed_in": "r²SCAN", "starting_structure": "a calculated one from the Alexandria database"}, "values": {"anisotropy_constant_MJ_per_m3": 0.2, "anisotropy_energy_meV_per_magnetic_atom": 0.015, "easy_axis": "[0.16 1 −0.35]", "hard_axis": "[1 −0.15 −0.45]", "direction_is_clear_of_the_k_point_error": true, "anisotropy_field_T": 0.36, "magnetic_hardness_parameter": 0.36, "bound_on_the_energy_product_kJ_per_m3": 298, "spin_magnetisation_T": 1.4, "orbital_moments_μB": {"spins along [0.16 1 −0.35]": {"Fe1": 0.056, "Fe2": 0.055, "Ni1": 0.043, "Ni2": 0.048, "Ni3": 0.048, "Ni4": 0.048}, "spins along [0.91 0.32 1]": {"Fe1": 0.054, "Fe2": 0.053, "Ni1": 0.044, "Ni2": 0.047, "Ni3": 0.048, "Ni4": 0.044}}}, "ground_state": {"method": "r²SCAN", "program": "dft", "energy_above_hull_meV_per_atom": 70, "magnetic_order": "ferromagnetic"}, "notes_on_the_results": {"notes": ["Spin–orbit coupling is added to the collinear state by second variation. In r²SCAN the spin moments within atomic spheres are Fe1 3.03, Fe2 2.98, Ni1 0.72, Ni2 0.74, Ni3 0.72, Ni4 0.67, Zn −0.05 μB. The magnetic atoms are taken to be those of Fe1, Fe2, Ni1, Ni2, Ni3 and Ni4.", "The easiest direction is [0.16 1 −0.35]. Spins along [0.91 0.32 1] cost 0.0153 meV per magnetic atom more, and along [1 −0.15 −0.45], the hardest, 0.0409. The barrier between the first two is K = 0.201 MJ/m³, to within about 0.013 from the k-points and how they are summed.", "In meV per magnetic atom, the energy along [0.91 0.32 1] less that along [0.16 1 −0.35] is made of +0.0144 from spin–orbit coupling in second variation with smearing, +0.0002 from removing the smearing and +0.0007 from the dipolar fields between the atoms (without a sample's shape). Half the change in each element's spin–orbit energy is Fe +0.0068, Ni +0.0077, Zn −0.0001. That splits what two elements cause together equally between them, and would add up to the first part if second order were exact.", "Orbital moments are means over a site's atoms, projected on orthogonalised (Löwdin) atomic orbitals, in second variation, and positive where parallel to the atom's spin.", "The dipolar part is summed over the spin density of the run without spin–orbit coupling. It leaves out each atom's field on itself, taking an atom to be all the points that lie nearest to it.", "In its projected form, r²SCAN sees the spin density only along the direction that is being tested, so a tilt of the spins away from that direction has no exchange field. Symmetry lets the spins cant when they lie along some of these directions. The projected form leaves out the energy of that canting, which can exceed the whole anisotropy, and reverse its sign.", "The finest k-mesh has 2,560 points. The directions' energies are summed on it by tetrahedra, which have no smearing but converge more slowly with the k-mesh. The density, the spin and orbital moments and the elements' shares have a Gaussian smearing of 0.1 eV. The PAW data and the cutoff, of 561 eV, are the defaults of the DFT code."]}, "run_times": {"this_property": ["r²SCAN single point (12 atoms, 320 k-points, spin-polarised): 25 s on 16 vCPUs (Intel Xeon).", "NumPy and SciPy, dipolar sum over the spin density: 3 s on 16 vCPUs (Intel Xeon).", "r²SCAN single point with force-theorem magnetic anisotropy, continued from the converged state (12 atoms, 320 k-points, 2,560-point k-mesh for the non-self-consistent bands, spin-polarised): 8.7 min on 16 vCPUs (Intel Xeon).", "Together these used 2.4 vCPU-hours."]}}